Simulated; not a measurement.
{"formula": "TmCrB4", "space_group": "Pbam", "property": "magnetic ground state among collinear orders", "method": {"name": "r²SCAN", "program": "our DFT code", "known_error": "On metals of V to Ni other than oxides and halides in our tests, it told rightly whether a magnet has a net moment or is an antiferromagnet in 82 of 96, made strong magnets' net moments 14% too large on average, and gave moments to 13 of 22 that have no magnetic order. Its competing phases and elements may have used one too. Put on one zero, their energies agreed within 0.13 meV per atom in nine of ten, but about one magnetic run in fifty ended in another state."}, "notes": ["The moments are spins alone, and a site's is that within a sphere whose radius is about 0.4 of its atom's shortest bond.", "Tm is calculated as trivalent, with its 4f electrons held in the core, so their moment and levels are left out. Its PAW file is pslibrary's, regenerated with an added f projector that was set by agreement with VASP.", "r²SCAN can give a metal moments that are too large, or that the real one lacks, and can choose the wrong order."], "caution": "Some of these results are doubtful; see the notes after them.", "values": {"magnetic_order_without_4f_moments": "antiferromagnetic", "kind_of_order_is_decided_in_this_method": true, "net_moment_without_4f_moments_μB_per_formula_unit": 0.0, "site_moments_without_4f_moments_μB": {"Cr": [1.56, -1.56]}, "list_of_orders": [{"order": "the ground state's order (spins opposed in all of the Cr–Cr pairs at 2.38 Å, none at 3.39 Å, all at 4.79 Å and all at 4.83 Å)", "energy_meV_per_magnetic_atom": -197}, {"order": "spins opposed in all of the Cr–Cr pairs at 2.38 Å, none at 3.39 Å, all at 4.79 Å and none at 4.83 Å", "energy_meV_per_magnetic_atom": -149}, {"order": "spins opposed in all of the Cr–Cr pairs at 2.38 Å, none at 3.39 Å, none at 4.79 Å and half at 4.83 Å", "energy_meV_per_magnetic_atom": -145}, {"order": "spins opposed in half of the Cr–Cr pairs at 2.38 Å, none at 3.39 Å, half at 4.79 Å and half at 4.83 Å (0.4 to 1.4 μB on Cr)", "energy_meV_per_magnetic_atom": -90}, {"order": "parallel spins (0.7 μB on Cr)", "energy_meV_per_magnetic_atom": 0}]}, "structure": {"cell": {"a": 5.893, "b": 11.392, "c": 3.412}, "sites": [["Tm", "4g", 0.1246, 0.1511, 0], ["Cr", "4g", 0.1269, 0.4171, 0], ["B", "4h", 0.0247, 0.692, 0.5], ["B", "4h", 0.1138, 0.5471, 0.5], ["B", "4h", 0.1363, 0.968, 0.5], ["B", "4h", 0.216, 0.815, 0.5]], "relaxed_in": "r²SCAN", "starting_structure": "a calculated one from the Materials Project"}, "ground_state": {"method": "r²SCAN", "program": "our DFT code", "energy_above_hull_meV_per_atom": 0}, "notes_on_the_results": {"notes": ["By their coarse meshes of k-points, the list's energies can be several meV off.", "Spins are opposed in all of the Cr–Cr pairs at 2.41 Å and in none at 3.41 Å. The spins form alternating (010) layers, 1.9 to 3.8 Å apart.", "This is the lowest state found from 20 collinear starts. The list's distances and energies, per Cr, are from rougher runs with fewer k-points, on the structure relaxed from parallel spins. With the two compared states relaxed and with the full k-points, this state lies 205 meV per Cr below parallel spins. The list leaves out further states, from −43 up."]}}